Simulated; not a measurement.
{"formula": "Ti4C3N", "space_group": "Pm-3m", "property": "Raman spectrum", "method": {"name": "harmonic modes at Γ, from force constants by perturbation theory in r²SCAN", "program": "The DFT code, with our own scripts for the modes and their symmetries", "known_error": "In our tests on 8 metals, half of 23 measured Raman lines were met within 2.1%, but three were 13 to 15% off."}, "notes": ["The k-points can move a metal's low modes far: in our tests a denser mesh raised one by half in one metal, and made a large imaginary one real in another."], "values": {"lines_allowed_by_symmetry": 0, "strongest_line_cm-1": null, "strongest_line_percent_of_area": null, "strongest_line_efficiency_1e-9_per_cm_per_sr": 0, "total_efficiency_1e-9_per_cm_per_sr": 0, "lines": [], "optical_modes_by_where_symmetry_allows_them": {"infrared": "5T1u", "neither Raman nor infrared": "2T2u"}}, "structure": {"cell": {"a": 4.301}, "sites": [["Ti", "1a", 0, 0, 0], ["Ti", "3c", 0, 0.5, 0.5], ["C", "3d", 0.5, 0, 0], ["N", "1b", 0.5, 0.5, 0.5]], "relaxed_in": "r²SCAN", "starting_structure": "an ordered model of a disordered alloy, made by putting other elements into a structure from the Materials Project or the Crystallography Open Database and relaxing it with the learned potential PET-OMat"}, "ground_state": {"method": "r²SCAN", "program": "dft", "energy_above_hull_meV_per_atom": 0, "magnetic_order": "none"}, "notes_on_the_results": {"notes": ["There is no first-order Raman line. Weaker scattering by pairs of phonons isn't calculated.", "A separate calculation of its harmonic spectrum, by frozen waves, found no imaginary mode at its own wavevectors."]}, "run_times": {"this_property": ["r²SCAN DFPT Γ-point phonons with their ground state (8 atoms, 1,024 k-points): 1.7 min on 16 vCPUs (AMD EPYC)."]}}